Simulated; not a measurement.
{"formula": "K3PdHS2O6Cl2", "space_group": "Cmc2_1", "property": "dielectric response", "method": {"name": "r²SCAN perturbation theory, at 0 K", "program": "dft", "known_error": "In our tests against measurements, in r²SCAN, electronic permittivities under 5, in transition metals' compounds, were typically 10% off (4 crystals), but no tested crystal was molecular or hydrogen-bonded."}, "notes": ["The indices and the reflectance, at normal incidence, hold well below the gap and above the vibrations, and the polarisability is by Clausius and Mossotti's relation. A single permittivity is a mean over directions, and the single index and the reflectance follow from the mean electronic permittivity. The principal indices are listed lowest first, and the birefringence is their spread.", "Tensors have x along a and y in the plane of a and b, and a Born tensor is that of the atom at its site's listed position, with a row for each direction of the field. An element's sites are numbered in the structure's order.", "The listed frequencies are harmonic, at Γ and transverse, with each degenerate set given once, and a negative one is imaginary. Stability away from Γ wasn't calculated.", "The remaining notes are on the crystal's structure and ground state.", "In our tests on compounds of Rh, Ir, Pd, Pt or Au with oxygen or a halogen, the gap in r²SCAN was typically 30 to 50% narrower than HSE06's, which may itself be too wide."], "caution": "Some of these results are doubtful; see the notes after them.", "structure": {"cell": {"a": 15.113, "b": 10.405, "c": 7.034}, "sites": [["K", "4a", 0, 0.1226, 0], ["K", "8b", 0.2232, 0.3571, 0.1813], ["Pd", "4a", 0, 0.2495, 0.5257], ["H", "4a", 0, 0.4924, 0.7517], ["S", "8b", 0.1091, 0.3544, 0.6822], ["Cl", "8b", 0.1119, 0.1191, 0.3752], ["O", "8b", 0.0787, 0.4882, 0.7459], ["O", "8b", 0.1286, 0.2763, 0.8534], ["O", "8b", 0.1897, 0.3745, 0.5691]], "relaxed_in": "r²SCAN", "starting_structure": "a calculated one from the Materials Project"}, "values": {"static_permittivity": null, "electronic_permittivity": 2.7, "ionic_permittivity": null, "refractive_index": 1.64, "principal_refractive_indices": [1.594, 1.616, 1.719], "birefringence": 0.125, "reflectance_below_the_gap": 0.059, "electronic_polarisability_Å3_per_formula_unit": 23.9, "static_permittivity_tensor": null, "electronic_permittivity_tensor": [[2.95, 0, 0], [0, 2.61, 0], [0, 0, 2.54]], "born_charges_e": [{"site": "K1", "mean": 1.12, "tensor": [[0.78, 0, 0], [0, 1.26, 0.04], [0, -0.21, 1.31]]}, {"site": "K2", "mean": 1.29, "tensor": [[1.51, -0.25, -0.13], [-0.16, 1.17, 0.02], [-0.01, 0, 1.2]]}, {"site": "Pd", "mean": 0.38, "tensor": [[0.69, 0, 0], [0, 0.32, 0.25], [0, 0.32, 0.13]]}, {"site": "H", "mean": 0.69, "tensor": [[1.41, 0, 0], [0, 0.34, 0.11], [0, 0.1, 0.34]]}, {"site": "S", "mean": 2.91, "tensor": [[3.23, -0.08, 0.29], [0, 2.83, 0.22], [0, 0.05, 2.66]]}, {"site": "Cl", "mean": -0.96, "tensor": [[-1.02, 0.4, 0.31], [0.39, -0.99, -0.23], [0.33, -0.26, -0.88]]}, {"site": "O1", "mean": -1.42, "tensor": [[-1.58, 0.01, -0.1], [0.14, -1.82, -0.5], [0.04, -0.44, -0.86]]}, {"site": "O2", "mean": -1.44, "tensor": [[-1.38, 0.18, -0.72], [0.04, -1.1, 0.32], [-0.42, 0.44, -1.85]]}, {"site": "O3", "mean": -1.47, "tensor": [[-2.21, -0.31, 0.35], [-0.35, -1.05, 0.08], [0.25, 0.04, -1.16]]}], "infrared_active_frequencies_cm-1": [-486, 53, 55, 57, 60, 74, 74, 79, 87, 92, 97, 104, 106, 108, 108, 112, 117, 121, 122, 130, 139, 145, 146, 147, 160, 163, 167, 176, 182, 184, 213, 214, 222, 236, 241, 245, 251, 252, 268, 283, 287, 315, 431, 439, 478, 494, 494, 527, 573, 574, 693, 740, 744, 980, 981, 1008, 1037, 1069, 1085, 1094, 1156, 1159, 1167, 1259, 1564, 1573], "permittivity_that_each_adds": null, "other_optical_frequencies_cm-1": [-540, 53, 63, 79, 86, 89, 99, 127, 149, 156, 168, 217, 245, 270, 314, 485, 528, 679, 998, 1147, 1216], "highest_polar_longitudinal_frequency_cm-1": 1577}, "ground_state": {"method": "r²SCAN", "program": "dft", "energy_above_hull_meV_per_atom": 62, "magnetic_order": "none"}, "notes_on_the_results": {"notes": ["The static permittivity is too unsure to count as a result. A vibration at Γ is imaginary, at 540i cm⁻¹, so in r²SCAN the crystal would distort, unless zero-point motion or heat holds it. The ions' response holds only at a minimum. Moving the atoms along the vibration at 540i cm⁻¹ would lower the space group to P2_1. From the electrons and the real vibrations alone, the static permittivity would be 5.95 along a, 5.07 along b and 5.07 along c, with a mean of 5.37. That leaves out a polar vibration that came out imaginary or at zero, so a real crystal's value may be far higher for a field along that vibration's dipole.", "The lowest optical vibration's kinetic energy is 57% H, 23% S and 18% O, and the highest one's 96% H.", "By site, the lowest vibration's kinetic energy is 57% H, 23% S and 10% O1.", "A proton lies in a short hydrogen bond, which harmonic vibrations describe poorly."]}, "run_times": {"this_property": ["r²SCAN DFPT Γ-point phonons, permittivity and Born charges with their ground state (30 atoms, 36 k-points, further k-points of its own for the field's response): 5.0 min on 16 vCPUs (Intel Xeon)."]}}